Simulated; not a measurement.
{"reaction": "[V(NEtMe)4]2 → 2 V(NEtMe)4", "what": "Splitting the dimer of tetrakis(ethylmethylamido)vanadium, in the gas", "ligands": {"NEtMe": "ethylmethylamido"}, "about": "Each species is calculated as one uncharged molecule in vacuum, in its lowest form found, whatever its form in a real solid, liquid or vapour. Molecules are chosen to fill series, and some have never been made.", "series": ["Splitting the dimer of M(NEtMe)4, in the gas", "Splitting the dimer of VZ4, in the gas"], "method": {"program": "The DFT code, in Gaussian basis sets, with all electrons and scalar relativity (X2C).", "structures": "Shapes, conformers and spins were searched with the learned potential OrbMol-v2. The lowest few of each spin were then relaxed in PBE0-D3(BJ), which also gave the harmonic vibrations. That used x2c-TZVPPall on C and H, and the energies' basis on other atoms.", "energies": "Single points on those structures, each with a search for lower electronic states, in x2c-TZVPPall (quadruple zeta from K on) with added diffuse functions, and with no counterpoise correction. Open shells are unrestricted, and so is a singlet where that lowers it. Each species has the spin that is lowest in ωB97M-V, which is the main method. ωB97M(2) is a double hybrid. Its second-order term can fail badly for a partly filled d shell, above all in the first row.", "thermal_terms": "An ideal gas at 1 bar, of rigid rotors with PBE0-D3(BJ)'s unscaled harmonic vibrations. The entropy of modes under about 100 cm⁻¹ is damped by Grimme's formula. Only one conformer counts, so entropies and free energies of floppy molecules are rough. All the methods share these terms, and the spin–orbit shift.", "charges_and_bond_orders": "Intrinsic charges and spin populations come from the DFT code's own form of intrinsic atomic orbitals, and bond orders are Wiberg–Mayer indices in similar orbitals.", "spin_orbit_coupling": "Only degenerate radicals' first-order lowering is counted, from their PBE0 orbitals, or for a free atom from the DFT code's built-in PBE atom."}, "check_against_measurements": "This reaction counts as unchecked, as the check had too few cases like it. On 20 measured enthalpies of splitting dimers (halides of Li, Na, K, Al, Ga, In, Sn and Fe, and Al2Me6), ωB97M-V is off by a mean of 5 kJ/mol (3.1%), and passes the marks that were set beforehand.", "check_of_the_search": "Of 139 random reactions that were searched again, with 2.5 times the effort and other random starts, 0 of 263 species and 2 of 32 saddles came out over 4 kJ/mol lower. The largest fall in a barrier was 41 kJ/mol (13%). The reaction enthalpies moved by a mean of 0.1 kJ/mol (0.04%). That leaves out 1 whose repeat hadn't ended.", "doubts": ["Some of these results are doubtful; see the notes after them."], "products_less_reactants": {"enthalpy_at_298_K_kJ_per_mol": {"ωB97M-V": 23.1, "PBE0-D3(BJ)": 18.9, "r²SCAN-D4": 17.0, "ωB97M(2)": 20.2}, "agreement": "The 4 values agree on its sign. They span 6 kJ/mol, or 26% of ωB97M-V's.", "its_parts_kJ_per_mol": {"ωB97M-V electronic energy": 29.5, "spin–orbit shift": 0.0, "PBE0-D3(BJ) zero-point energy": -4.9, "heating to 298 K": -1.5}, "PBE0-D3(BJ)_entropy_at_298_K_J_per_mol_K": 224, "ωB97M-V_Gibbs_energy_at_1_bar_kJ_per_mol": {"298 K": -44, "500 K": -91, "700 K": -138}, "D3(BJ)_dispersion's_part_of_PBE0's_value_kJ_per_mol": 39.3}, "ceilings_on_the_rate": {"method": "A rough ceiling, as no path was searched: the equilibrium constant, times the rate at which the two products would rejoin if every collision of hard spheres 5 Å across did so, and at most kT/h. A barrier to rejoining, a change of spin or the need to line up makes the real rate lower, perhaps by powers of ten. It's the forward rate alone, in the high-pressure limit, so a small molecule at a reactor's pressure can be far slower, and a surface far faster. The rates aren't checked against measurements, and an error of 10 kJ/mol changes one 8-fold at 300 °C. The methods share their entropies, whose error can be tenfold too, and isn't in the spread.", "200 °C": "In every method it's at the cap that kT/h sets, 10^13.0 per s, so the energies don't limit it.", "300 °C": "In every method it's at the cap that kT/h sets, 10^13.1 per s, so the energies don't limit it.", "400 °C": "In every method it's at the cap that kT/h sets, 10^13.1 per s, so the energies don't limit it."}, "species": [{"species": "[V(NEtMe)4]2", "name": "tetrakis(ethylmethylamido)vanadium dimer", "formula": "C24H64N8V2", "spin": "singlet", "⟨S²⟩_in_ωB97M-V": 1.031, "spins_tried": ["singlet", "triplet"], "electronic_energies_of_other_low_spins_over_this_one_kJ_per_mol": {"triplet": {"ωB97M-V": 0.2, "PBE0-D3(BJ)": 0.3, "r²SCAN-D4": 0.3, "ωB97M(2)": 0.2}}, "starts_relaxed": {"by the learned potential": 118, "by DFT, until clearly higher": 6}, "in_PBE0-D3(BJ)": {"bonds_to_the_centre": [{"ligand": "NEtMe", "count": 8, "distances_Å": {"V–N": 1.862}, "bond_order": 0.94, "relaxed_force_constant_N_per_m": 314, "ligand's_intrinsic_charge_e": -0.32}], "angles_degrees": {"N–V–N": [108, 109, 111, 112]}, "distance_between_the_centres_Å": 6.736, "bond_order_between_the_centres": 0.0, "centre's_charge_e": {"intrinsic": 1.28, "Bader": 1.95}, "centre's_intrinsic_spin_population": 1.17, "dipole_moment_D": 0.08, "highest_filled_level_eV": -5.58, "orbital_gap_eV": 4.88, "zero_point_energy_kJ_per_mol": 2322.5, "entropy_at_298_K_J_per_mol_K": 1188, "strongest_harmonic_infrared_bands_[cm⁻¹,km/mol]": [[1020, 584], [2969, 422], [2978, 553], [3049, 260], [3125, 391]], "atoms_Å": "V 0.000 0.000 0.000; C -0.650 -3.728 -1.468; C -0.059 -2.849 -0.374; N 0.473 -1.589 -0.847; C 1.659 -1.731 -1.652; H 0.106 -4.027 -2.196; H -1.444 -3.204 -2.003; H -1.071 -4.638 -1.036; H 0.726 -3.414 0.151; H -0.833 -2.638 0.369; H 1.453 -2.231 -2.607; H 2.082 -0.752 -1.880; H 2.433 -2.320 -1.138; C -1.079 2.042 -2.999; C 0.212 1.378 -2.535; N 0.438 1.425 -1.108; C 0.654 2.756 -0.596; H -1.088 3.111 -2.781; H -1.938 1.587 -2.504; H -1.201 1.925 -4.078; H 1.064 1.846 -3.052; H 0.198 0.330 -2.845; H 0.880 2.719 0.471; H 1.505 3.236 -1.102; H -0.214 3.414 -0.725; C 3.124 0.601 0.803; C 2.161 0.648 1.971; N 0.821 0.190 1.667; C 0.130 -0.227 2.865; H 3.248 -0.424 0.450; H 2.779 1.205 -0.036; H 4.103 0.972 1.113; H 2.569 0.027 2.779; H 2.123 1.672 2.378; H 0.697 -0.992 3.412; H -0.021 0.617 3.556; H -0.852 -0.635 2.625; C -3.746 -1.569 0.052; C -2.782 -0.617 -0.643; N -1.844 0.017 0.255; C -2.440 1.039 1.080; H -4.418 -2.030 -0.675; H -4.362 -1.051 0.789; H -3.200 -2.362 0.566; H -3.363 0.149 -1.182; H -2.218 -1.166 -1.400; H -2.995 1.771 0.475; H -3.139 0.625 1.819; H -1.671 1.579 1.635; V 2.896 -3.000 5.290; C 0.582 -0.998 7.921; C 0.717 -1.526 6.499; N 2.066 -1.480 5.978; C 2.556 -0.142 5.762; H 1.221 -1.558 8.606; H 0.858 0.056 7.986; H -0.451 -1.091 8.264; H 0.372 -2.563 6.469; H 0.043 -0.954 5.842; H 1.831 0.472 5.211; H 3.479 -0.164 5.183; H 2.775 0.378 6.704; C 1.261 -4.826 8.510; C 2.528 -4.341 7.820; N 2.491 -4.455 6.378; C 2.591 -5.815 5.907; H 0.393 -4.265 8.161; H 1.079 -5.885 8.319; H 1.341 -4.695 9.592; H 2.694 -3.292 8.079; H 3.391 -4.899 8.217; H 2.665 -5.834 4.819; H 1.716 -6.415 6.187; H 3.478 -6.322 6.316; C 3.420 -3.939 1.388; C 2.941 -2.868 2.358; N 2.338 -3.402 3.561; C 1.044 -4.002 3.340; H 2.596 -4.554 1.022; H 4.147 -4.600 1.863; H 3.897 -3.479 0.519; H 2.228 -2.209 1.840; H 3.791 -2.244 2.646; H 1.105 -4.903 2.716; H 0.353 -3.306 2.844; H 0.598 -4.299 4.291; C 6.359 -0.921 5.814; C 5.407 -1.990 6.332; N 4.733 -2.727 5.284; C 5.613 -3.588 4.534; H 6.803 -0.370 6.646; H 7.175 -1.356 5.234; H 5.832 -0.210 5.175; H 5.966 -2.684 6.979; H 4.650 -1.518 6.965; H 6.231 -4.210 5.198; H 6.294 -3.026 3.882; H 5.034 -4.257 3.896"}}, {"species": "V(NEtMe)4", "name": "tetrakis(ethylmethylamido)vanadium", "formula": "C12H32N4V", "spin": "doublet", "⟨S²⟩_in_ωB97M-V": 0.765, "starts_relaxed": {"by the learned potential": 68, "by DFT, until clearly higher": 2}, "in_PBE0-D3(BJ)": {"bonds_to_the_centre": [{"ligand": "NEtMe", "count": 4, "distances_Å": {"V–N": 1.86}, "bond_order": 0.93, "relaxed_force_constant_N_per_m": 319, "ligand's_intrinsic_charge_e": -0.32}], "angles_degrees": {"N–V–N": [109, 110]}, "centre's_charge_e": {"intrinsic": 1.28, "Bader": 1.95}, "centre's_intrinsic_spin_population": 1.17, "dipole_moment_D": 0.12, "highest_filled_level_eV": -5.67, "orbital_gap_eV": 4.99, "zero_point_energy_kJ_per_mol": 1158.8, "entropy_at_298_K_J_per_mol_K": 706, "strongest_harmonic_infrared_bands_[cm⁻¹,km/mol]": [[906, 159], [1020, 376], [1214, 150], [2965, 299], [2975, 363]], "atoms_Å": "V 0.000 0.000 0.000; C -0.388 -1.265 -3.826; C 0.358 -0.359 -2.857; N 0.512 -0.921 -1.532; C 1.471 -1.997 -1.469; H -1.387 -1.492 -3.449; H 0.137 -2.209 -3.981; H -0.492 -0.781 -4.800; H 1.347 -0.117 -3.278; H -0.180 0.588 -2.768; H 1.138 -2.884 -2.023; H 2.444 -1.698 -1.885; H 1.630 -2.302 -0.433; C -1.643 -0.590 3.354; C -0.263 -0.845 2.763; N -0.263 -1.230 1.369; C -0.847 -2.527 1.127; H -2.158 0.193 2.793; H -2.266 -1.485 3.336; H -1.559 -0.268 4.395; H 0.337 0.063 2.866; H 0.245 -1.624 3.353; H -0.329 -3.303 1.710; H -0.762 -2.789 0.072; H -1.911 -2.577 1.392; C 2.852 1.676 2.407; C 2.514 0.783 1.221; N 1.333 1.196 0.494; C 1.498 2.441 -0.217; H 3.090 2.693 2.092; H 3.718 1.284 2.944; H 2.012 1.727 3.103; H 3.381 0.748 0.542; H 2.357 -0.239 1.577; H 0.633 2.628 -0.856; H 1.593 3.298 0.461; H 2.392 2.427 -0.857; C -3.193 1.159 -2.201; C -2.668 0.336 -1.033; N -1.565 0.952 -0.326; C -1.947 2.109 0.444; H -4.002 0.629 -2.707; H -3.584 2.122 -1.871; H -2.401 1.347 -2.928; H -2.337 -0.638 -1.404; H -3.495 0.137 -0.333; H -1.113 2.443 1.063; H -2.796 1.892 1.111; H -2.242 2.953 -0.192"}}], "notes_on_the_results": {"doubts": ["In ωB97M-V, [V(NEtMe)4]2 is a mixture of spins (⟨S²⟩ is 1.03, against 0.00 for a pure singlet), and its energy isn't corrected for that.", "In ωB97M-V the triplet of [V(NEtMe)4]2 is only 0 kJ/mol higher, which is too little to be sure of its spin."], "remarks": ["The lowest dimer found is a loose pair, with no bonded bridge."]}, "run_times": ["search over shapes, conformers and spins, with the learned potential OrbMol-v2, 2 runs (49 to 98 atoms): 1,105 to 8,371 s each on 4 vCPUs (AMD EPYC).", "PBE0-D3(BJ) relaxations and vibrations, in the DFT code (98 atoms): 1,526 s on one H200.", "single points in four functionals, with PBE0's charges and bond orders, in the DFT code, 2 runs (98 atoms): 199 to 202 s each on one H200.", "PBE0-D3(BJ) relaxations and vibrations, in the DFT code (49 atoms): 1,349 s on 32 vCPUs (AMD EPYC).", "single points in four functionals, with PBE0's charges and bond orders, in the DFT code (49 atoms): 541 s on 32 vCPUs (AMD EPYC)."]}